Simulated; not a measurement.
{"formula": "Co3Ir2", "space_group": "P2/c", "property": "relaxed structure and formation energy", "method": {"name": "r²SCAN", "program": "dft", "known_error": "On magnetic metals in our tests, it missed measured formation enthalpies by 0.08 eV per atom and volumes by 2% on average. Its competing phases and elements may have used any of our builds. Put on one zero, their energies agreed within 0.13 meV per atom in nine of ten, but about one magnetic run in fifty ended in another state."}, "notes": ["A learned potential took the relaxation's first steps, and DFT finished it. No distortion of lower symmetry was looked for, except any that an order of spins or orbitals brings, so the crystal may be unstable against one.", "The values with spin–orbit coupling rest on a further run, with no atom moved and the spins started along c. All the others leave it out.", "The hull is built from a list of measured and predicted phases of these elements, in the same method. Most of those were relaxed by a learned potential and then loosely by DFT, which in a few left the potential's cell as it was.", "In our tests the cohesive energies of 22 transition metals missed by 0.4 eV per atom on average, and a compound carries its elements' errors in proportion.", "The states at the Fermi level are averaged over about 0.1 eV.", "A label such as Co1 counts that element's sites, in the structure's order.", "The formation energy is relative to ferromagnetic fcc Co (lower in r²SCAN than its usual form) and fcc Ir.", "r²SCAN puts the magnetic metals Cr, Fe and Co too low in energy beside many of their compounds, so one that has been made can seem unstable, most of all where that element is among its competing phases. In our tests, the formation energies of CoSb, Co₂P, Zr₂Co, HfCo₂, FeGe, FeSi and Cr₃Si lay about 0.1 to 0.2 eV per atom above measured ones, but those of Pt's alloys with Cr or Fe (CrPt₃, FePt, FePt₃ and Fe₃Pt) lay about as far below.", "r²SCAN can give a metal moments that are too large, or that the real one lacks, and can choose the wrong order."], "values": {"formation_energy_eV_per_atom": 0.072, "energy_above_hull_meV_per_atom": 72, "cohesive_energy_eV_per_atom": 5.61, "band_gap_eV": 0.0, "states_at_fermi_level_per_eV_per_atom": 0.86, "unenhanced_sommerfeld_coefficient_mJ_per_K2_per_mol_of_atoms": 2.04, "density_g_per_cm3": 14.89, "volume_Å3_per_atom": 12.52, "magnetic_order": "ferromagnetic", "kind_of_order_is_decided_in_this_method": true, "net_moment_μB_per_formula_unit": 6.56, "formation_energy_with_spin_orbit_eV_per_atom": 0.066, "band_gap_with_spin_orbit_eV": 0.0, "states_at_fermi_level_with_spin_orbit_per_eV_per_atom": 0.87, "dimensions_of_bonding": 3, "is_polar": false, "nearest_neighbours_Å": {"Co–Co": 2.34, "Co–Ir": 2.54}, "neighbours": {"Co1": "8 Co at 2.48 to 2.58 Å and 4 Ir (2 at 2.60 and 2 at 2.61 Å) [anticuboctahedron]", "Co2": "8 Co at 2.51 to 2.59 Å and 4 Ir at 2.55 Å [anticuboctahedron]", "Co3": "7 Co at 2.34 to 2.60 Å and 4 Ir (1 at 2.54, 2 at 2.63 and 1 at 2.66 Å)", "Co4": "7 Co at 2.45 to 2.58 Å and 5 Ir at 2.57 to 2.79 Å [anticuboctahedron]", "Ir1": "7 Co at 2.60 to 2.79 Å and 5 Ir at 2.61 to 2.68 Å", "Ir2": "6 Co at 2.54 to 2.62 Å and 5 Ir at 2.60 to 2.68 Å"}, "lowest_mixture_of_other_formulas": [{"formula": "Co", "share_of_atoms": 0.6}, {"formula": "Ir", "share_of_atoms": 0.4}], "energy_above_that_mixture_meV_per_atom": 72}, "structure": {"cell": {"a": 11.41, "b": 4.479, "c": 4.933, "beta": 96.78}, "sites": [["Co", "2e", 0, 0.0824, 0.25], ["Co", "2f", 0.5, 0.589, 0.25], ["Co", "4g", 0.0856, 0.4083, 0.9189], ["Co", "4g", 0.409, 0.086, 0.3668], ["Ir", "4g", 0.1962, 0.0958, 0.5763], ["Ir", "4g", 0.3099, 0.4073, 0.9742]], "relaxed_in": "r²SCAN", "before_relaxation": {"source": "a calculated one from the Alexandria database", "space_group": "P2/c", "cell": {"a": 11.476, "b": 4.495, "c": 4.949, "beta": 96.79}, "sites": [["Co", "2e", 0, 0.0897, 0.25], ["Co", "2f", 0.5, 0.5912, 0.25], ["Co", "4g", 0.0873, 0.4101, 0.9155], ["Co", "4g", 0.4078, 0.0854, 0.3637], ["Ir", "4g", 0.1955, 0.0932, 0.5747], ["Ir", "4g", 0.3101, 0.4088, 0.9723]]}}, "notes_on_the_results": {"notes": ["Another structure of this formula, one from Alexandria in space group C2/m, lies 4 meV per atom below the crystal, which counts as a tie, and has nearly the same volume."]}, "run_times": {"relaxation_and_ground_state": ["The learned potential PET-OMat, first guess at the structure, which DFT may not use (20 atoms): 7 s on 4 vCPUs (AMD EPYC).", "r²SCAN single point (20 atoms, 40 k-points, spin-polarised): 56 s on 4 vCPUs (Intel Xeon).", "r²SCAN single point, 42 runs: from 15 s (20 atoms, 120 k-points, light settings) to 4.7 min (20 atoms, 120 k-points, spin-polarised, light settings) on 16 vCPUs (Intel Xeon), summing to 46 min.", "r²SCAN relaxation, 4 runs (20 atoms, 168 k-points, spin-polarised): from 59 s (5 steps) to 2.5 min (7 steps) on 16 vCPUs (Intel Xeon), summing to 5.9 min.", "r²SCAN single point with band energies, 2 runs (20 atoms, 384 k-points, bands at 144 k-points, spin-polarised): 2.1 min each on 16 vCPUs (Intel Xeon).", "r²SCAN single point with density of states (20 atoms, 80 k-points, 640-point k-mesh for the density of states, spin-polarised): 67 s on 16 vCPUs (Intel Xeon).", "r²SCAN+SOC single point with density of states (20 atoms, 80 k-points, 640-point k-mesh for the density of states): 3.9 min on 16 vCPUs (Intel Xeon).", "Together these used 16 vCPU-hours."]}}